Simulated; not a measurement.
{"formula": "MgTiO3", "space_group": "R-3", "property": "relaxed structure and ground state", "method": {"name": "BLYP", "program": "dft", "in_general": "The crystal is relaxed with density functional theory in a plane-wave PAW code, using BLYP, a GGA functional, with spin. DFT starts from a learned potential's guess (PET-MAD or PET-OMat) where that lies near the starting structure, and from the starting structure too where the guess goes far. A few collinear magnetic orders are tried wherever a moment survives, and the relaxation keeps the starting symmetry unless such an order lowers it. All this is at 0 K, for perfectly ordered crystals, without zero-point energy, spin–orbit coupling, a Hubbard U or long-range dispersion forces."}, "values": {"volume_Å3_per_atom": 10.75, "density_g_per_cm3": 3.71, "formation_energy_eV_per_atom": -3.117, "band_gap_eV": 3.51, "least_direct_gap_eV": 3.52, "magnetic_order": "none"}, "structure": {"cell": {"a": 5.128, "c": 14.165}, "sites": [["Mg", "6c", 0, 0, 0.1455], ["Ti", "6c", 0, 0, 0.3572], ["O", "18f", 0.0156, 0.3705, 0.92]], "relaxed_in": "BLYP", "starting_structure": "a measured one from the Crystallography Open Database", "before_relaxation": {"space_group": "R-3", "cell": {"a": 5.054, "c": 13.898}, "sites": [["Mg", "6c", 0, 0, 0.1444], ["Ti", "6c", 0, 0, 0.355], ["O", "18f", 0.0174, 0.3726, 0.9203]]}}, "measured": ["Measured at an unlisted temperature: a = 5.054 Å and c = 13.898 Å (Yamanaka, American Mineralogist, 2005; COD 9003758). The relaxed volume is 4.9% larger. In the measured cell, the relaxed fractional coordinates put every atom within 0.04 Å of its measured place."], "notes_on_the_results": {"notes": ["Relaxed MgTiO₃: space group R-3, 10 atoms in the primitive cell, 10.75 Å³ per atom, 3.71 g/cm³", "Neighbours: Mg has 6 O (3 at 2.08 and 3 at 2.20 Å) [MgO₆ octahedron, angles 77 to 102°]. Ti has 6 O (3 at 1.88 and 3 at 2.16 Å) [TiO₆ octahedron, uneven bonds, angles 79 to 103°]. O has 2 Ti at 1.88 and 2.16 Å and 2 Mg at 2.08 and 2.20 Å. The shortest Mg–Ti distance is 3.00 Å, Mg–Mg 3.02 Å and Ti–Ti 3.04 Å.", "Formation energy: −3.117 eV per atom, from hcp Mg (space group P6_3/mmc), hcp Ti (space group P6_3/mmc) and O₂ molecules.", "Magnetism: no moments survive from a start with parallel spins.", "Band gap (BLYP): 3.51 eV, indirect, from a point near k = (0.42, −0.4, 0.32) to a point near k = (0.13, 0.36, 0.43). At their nearest, the two edges' k-points lie 0.20 Å⁻¹ apart. The least direct gap is 3.52 eV, at a point near k = (0.02, 0.42, 0.31). Here k is in the reciprocal axes of the conventional cell."]}, "run_times": {"this_calculation": ["BLYP single point, 2 runs (10 atoms): 3 s (432 k-points) and 11 s (98 k-points, spin-polarised) on 4 vCPUs (Intel Xeon).", "BLYP relaxation (10 atoms, 98 k-points, 10 steps): 12 s on 4 vCPUs (Intel Xeon).", "BLYP single point with band energies, 3 runs (10 atoms, 98 k-points): from 3 s (bands at 60 k-points) to 4 s (bands at 92 k-points) on 4 vCPUs (Intel Xeon), summing to 10 s.", "Together these used 2.4 vCPU-minutes."]}}